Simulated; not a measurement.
{"formula": "TlZnVF6", "space_group": "Imma", "property": "refractive index and optical absorption", "method": {"name": "r²SCAN+U by independent particles, moved to HSE06's gap, without excitons, local fields, phonons or spin–orbit coupling", "program": "dft", "known_error": "We have no test on magnets, and in our tests on 54 other crystals with direct gaps over 1.2 eV, it missed the refractive index measured below the gap by 3% on average."}, "notes": ["In a magnet one shift for all transitions is crude, and those within an ion's own shell, which colour many such crystals, are missing. If p, d or f levels of Tl form a band edge, spin–orbit coupling mixes them, which can brighten a weak or forbidden transition, though not one that parity forbids, and can shrink the spread between polarisations.", "The onsets share the error of HSE06's gap. In our tests on 44 magnetic insulators of 3d metals, HSE06 missed the measured gap, mostly an edge of absorption, by 0.7 eV on average, and was usually too wide.", "The remaining notes are on the crystal's structure and ground state.", "In our tests on five chlorides and bromides, the gap in r²SCAN with a U was up to 1.5 eV too narrow. We have tested no fluoride, whose gap may be several eV too narrow.", "r²SCAN+U can choose the wrong magnetic order, or give one to a crystal that really has none."], "caution": "Some of these results are doubtful; see the notes after them.", "values": {"refractive_index_at_long_wavelengths": 1.58, "electronic_permittivity": 2.5, "refractive_index_at_589_nm": 1.6, "refractive_index_at_589_nm_by_polarisation": {"along a": 1.61, "along b": 1.59, "along c": 1.61}, "birefringence_at_long_wavelengths": 0.019, "birefringence_at_589_nm": 0.02, "abbe_number": 52, "onset_of_direct_absorption_at_1_per_μm_eV": 5.08, "onset_above_band_gap_eV": 1.4, "onset_of_direct_absorption_at_10_per_μm_eV": 7.25, "direct_absorption_at_589_nm_per_μm": 0, "efficiency_of_an_ideal_solar_cell_0.5_μm_thick_by_direct_absorption_percent": 0.0}, "structure": {"cell": {"a": 7.184, "b": 7.465, "c": 10.368}, "sites": [["Tl", "4e", 0, 0.25, 0.5876], ["Zn", "4c", 0.25, 0.25, 0.25], ["V", "4a", 0, 0, 0], ["F", "4e", 0, 0.25, 0.3295], ["F", "4e", 0, 0.25, 0.9367], ["F", "16j", 0.1927, 0.0507, 0.1222]], "relaxed_in": "r²SCAN+U (U = 1 eV on V)", "starting_structure": "a calculated one from the Alexandria database"}, "ground_state": {"method": "r²SCAN+U", "program": "dft", "energy_above_hull_meV_per_atom": 14, "magnetic_order": "antiferromagnetic"}, "notes_on_the_results": {"notes": ["Every transition is moved up by 1.82 eV, which makes the least direct gap 3.70 eV, as in HSE06. The band gap in HSE06 is 3.68 eV, and without phonons nothing is absorbed between the two.", "The transition across r²SCAN+U's least direct gap, at Γ, is forbidden or nearly so: its Kane energy 2|p|²/m is under 0.01 eV. No transition at that point up to 3.0 eV higher has a mean Kane energy of 1 eV.", "Direct absorption that is under 1 per μm, but can still matter in a thick piece, begins at the least direct gap of 3.70 eV.", "Some polarisation reaches 1 per μm at 4.93 eV, but from 5.20 to 5.55 eV none does, and only at 5.97 eV do they all. By axis, it is first reached at 4.93 eV along a, 5.05 eV along b and 5.95 eV along c. In between, the strongest absorption falls back to 0.76 per μm, at 5.31 eV.", "Up to 11 eV, the mean ε₂, smoothed by 0.1 eV, has peaks of 0.28 at 6.4 eV and 3.4 at 9.1 eV.", "A weaker band lies below the main absorption, and the onset at 1 per μm may be either's."]}, "run_times": {"this_property": ["HSE06 single point with band energies (18 atoms, 3×3×3 k-mesh, bands at 7 k-points, spin-polarised): 77 s on 16 vCPUs (Intel Xeon).", "r²SCAN+U single point with independent-particle optics (18 atoms, 144 k-points, 72-point k-mesh for the optics, 148 bands, k·p interpolation between the k-points, spin-polarised): 71 s on 16 vCPUs (Intel Xeon).", "r²SCAN+U single point with independent-particle optics (18 atoms, 144 k-points, 1 k-point for the optics, 37 empty bands, spin-polarised): 29 s on 16 vCPUs (AMD EPYC).", "Together these used 47 vCPU-minutes."]}}